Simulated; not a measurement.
{"material": "amorphous SiO₂/largely crystalline HfO₂ with an oxide layer of Nd", "family": "dipole layers between amorphous silica and largely crystalline hafnia", "design": {"dopant": "Nd", "codopant": null, "share": 50}, "added_cations_1e14_per_cm2": {"Nd": 7.26}, "method": "Learned potentials made this structure. NEP89 quenched the two films, and PET-MAD relaxed them, and then, with every mass set to 25 u, melted the middle of the stack at 5000 K, held it at 3200 K for 4.5 ps, cooled it to 1400 K in 9 ps and then to 100 K, and relaxed it. r²SCAN in our DFT code at 500 eV (PAW, Γ point, dipole correction) then relaxed it for up to 12 steps, towards 0.12 eV/Å. Atoms tagged 0 stayed where the potentials put them, and those tagged 2 moved as one body. The undoped stacks' and crystalline oxides' values were calculated beforehand in our DFT code, with the same PAW files. A threshold shift is the vacuum step of a blank, which is the same stack with a layer of HfO₂, less this stack's. The learned potential is poor for open 4f shells, so it melted La in place of Nd, and only the DFT relaxation tells the two apart. There Nd is trivalent, with its 4f electrons held in the core, so their levels are left out of the gap.", "check_against_measurements": "This method missed its check: for six elements, differences between mean shifts were 0.32 V off, where 0.25 was allowed and predicting no change gives 0.44. That supports a large change's direction, and not its size. The other quantities are unchecked. No measured shift was compared for Nd.", "limits": "There is no silicon channel, gate metal or fixed charge, and the layer was put at the interface by hand. The potentials have no explicit long-range electrostatics. PET-MAD's energies favour large dipoles more than r²SCAN's do, so it probably exaggerates differences between layers. The slab's free faces can set its gap. The melt's height is fixed by an assumed volume for each oxide, which the added thickness mostly repeats.", "note": "This is one small glass. Its step scatters from glass to glass by 0.6 to 1.2 V, depending on the layer, so only the mean of many is a prediction. A state's shares are as our DFT code divides it among the atoms, and another division would give other shares.", "caution": "Some of these results are doubtful; see the notes after them.", "zero_of_the_shifts": "The blank only adds HfO₂ to HfO₂, which should shift nothing, yet its vacuum step lies 0.26 ± 0.05 V from that of the stack with no layer, for an unknown cause. So the zero of these shifts is unsure by about that much, and those from the blank were mostly more negative than the measured ones.", "threshold_shift_of_all_cells_V": {"mean": -0.508, "standard_error": 0.069, "cells": 127, "mean_from_the_stack_with_no_layer": -0.242}, "r2SCAN": {"vacuum_step_hafnia_less_silica_eV": -1.288, "slab_gap_eV": 4.322, "highest_filled_state_shares": {"Si": 0.03, "O": 0.95, "Hf": 0.02, "Nd": 0.01}, "lowest_empty_state_shares": {"Si": 0.0, "O": 0.39, "Hf": 0.6, "Nd": 0.01}, "threshold_shift_V": -0.734, "largest_force_left_eV_per_angstrom": 0.49, "dopants": {"Nd": {"effective_coordination_number": 5.5, "oxygen_bond_angstrom": 2.383, "share_of_its_oxygens_on_Si": 0.34, "share_of_its_oxygens_on_Hf": 0.69}}, "Si_O_Si_bridges": 42, "oxygens_on_one_Si": 12, "O_O_bonds": 0}, "structure_from_the_learned_potentials": {"cell_angstrom": [10.5, 10.5, 30.0], "elements": "Si O Si O Si O Si Si O O O Si O Si O O O Si O O O O Si O Si O O O O Si O O O O O O Si Si Si Si Si O O O O O Si O O O O O O O O O Si O O O Si Si O O O Si O Si O O Si Si O O Hf Hf O O Hf O Hf O O O O Hf Hf O Hf O Hf O O Hf O O O O O Hf O Hf O O O O Hf O O O O Hf O O Hf O O Hf Hf O O Hf O Hf Hf O Hf O O O Hf O O O Hf O O O O O O Hf Hf O Nd O O Nd O O Nd Nd O Nd O Nd O O O Nd Nd O O O", "tags": "01010000111111011111110110011001001011101000011110000010000101001101001012122112212112211222111221112121111122121111221112221212122122122212122211111111111111111111", "positions_angstrom": [[3.743, 9.258, 7.587], [7.328, 5.715, 11.216], [0.996, 9.025, 6.746], [9.238, 4.413, 12.45], [5.669, 6.847, 7.753], [3.729, 0.395, 7.8], [1.188, 6.043, 6.426], [9.689, 3.949, 6.195], [10.215, 8.675, 12.175], [4.822, 2.397, 13.735], [0.54, 2.512, 11.94], [8.723, 1.274, 9.63], [1.224, 7.487, 10.382], [4.559, 2.488, 10.536], [6.398, 7.084, 9.178], [2.203, 2.72, 13.938], [0.139, 7.534, 14.898], [1.109, 6.39, 14.318], [0.173, 4.504, 10.232], [8.999, 0.023, 10.605], [0.701, 5.056, 15.096], [4.391, 9.576, 12.306], [3.985, 4.706, 6.548], [2.994, 2.222, 11.121], [2.829, 9.797, 12.046], [5.349, 4.508, 5.622], [6.988, 3.467, 7.455], [8.839, 2.619, 10.534], [2.206, 0.537, 12.931], [10.188, 5.199, 8.86], [9.614, 4.097, 7.822], [0.939, 6.257, 12.702], [8.946, 6.193, 9.145], [3.477, 3.138, 6.786], [4.828, 3.886, 11.36], [4.702, 2.614, 8.868], [7.184, 6.154, 15.402], [8.808, 9.312, 11.65], [7.761, 5.055, 12.63], [4.295, 1.884, 7.483], [9.953, 3.514, 11.3], [2.595, 9.152, 6.438], [4.532, 5.652, 7.798], [8.241, 4.316, 5.489], [0.747, 9.041, 8.356], [5.536, 1.359, 11.108], [5.142, 3.801, 12.984], [8.073, 8.145, 10.815], [6.79, 3.839, 13.021], [8.18, 1.117, 6.451], [0.695, 7.567, 6.079], [9.844, 1.242, 8.46], [0.072, 10.287, 6.257], [0.232, 5.026, 5.608], [2.013, 9.978, 10.65], [2.716, 5.594, 6.022], [6.854, 4.629, 6.304], [5.634, 1.477, 6.671], [7.288, 1.22, 8.862], [2.642, 6.674, 14.882], [9.772, 1.103, 6.809], [2.032, 2.154, 12.427], [5.046, 8.304, 7.25], [3.22, 8.6, 8.98], [5.724, 6.837, 15.674], [7.716, 6.77, 10.052], [6.85, 6.189, 6.814], [1.754, 8.785, 9.566], [0.929, 5.877, 8.037], [10.278, 2.436, 6.011], [0.942, 7.673, 11.953], [7.044, 1.832, 7.366], [0.892, 0.386, 15.93], [2.984, 3.034, 22.498], [8.162, 3.352, 17.041], [1.735, 6.526, 24.084], [5.838, 4.781, 24.508], [7.043, 6.133, 18.549], [7.767, 10.208, 20.282], [0.588, 4.777, 24.511], [1.736, 3.028, 24.084], [1.335, 2.899, 19.078], [8.233, 3.028, 22.498], [3.68, 1.303, 20.499], [9.129, 9.895, 18.741], [9.647, 8.276, 22.98], [6.985, 3.029, 24.085], [9.494, 4.768, 20.797], [2.883, 3.256, 20.287], [0.591, 8.277, 24.505], [4.398, 8.28, 22.98], [5.512, 10.03, 22.695], [4.28, 4.808, 20.853], [10.25, 6.444, 16.682], [9.189, 3.008, 18.874], [0.59, 1.279, 24.507], [8.232, 6.532, 22.498], [6.626, 1.42, 20.502], [6.837, 9.646, 15.602], [0.033, 8.562, 19.31], [3.031, 4.782, 24.456], [3.168, 6.561, 20.368], [0.261, 6.525, 22.695], [1.762, 5.059, 20.349], [0.383, 8.36, 17.301], [9.49, 8.168, 20.931], [2.995, 9.866, 20.253], [7.074, 8.244, 20.146], [0.263, 3.029, 22.694], [2.982, 10.028, 22.497], [9.722, 6.594, 18.878], [9.648, 4.777, 22.981], [8.275, 7.088, 16.195], [4.321, 6.501, 18.678], [7.937, 2.897, 20.466], [1.971, 7.935, 19.57], [8.282, 1.282, 24.456], [1.734, 10.027, 24.082], [8.118, 6.51, 20.313], [2.251, 8.382, 12.649], [4.043, 3.53, 18.685], [9.648, 1.279, 22.98], [5.84, 1.279, 24.51], [6.984, 6.53, 24.083], [5.595, 4.869, 19.147], [3.032, 8.279, 24.455], [0.172, 4.621, 19.111], [3.032, 1.281, 24.45], [4.139, 8.291, 20.923], [8.279, 4.78, 24.453], [4.398, 4.78, 22.981], [6.911, 4.75, 20.666], [8.283, 8.279, 24.456], [8.232, 10.03, 22.499], [2.576, 0.748, 15.121], [5.511, 3.029, 22.696], [2.982, 6.529, 22.498], [5.84, 8.282, 24.507], [9.737, 4.561, 17.169], [0.259, 10.028, 22.694], [6.622, 10.311, 18.562], [4.4, 1.279, 22.979], [6.986, 10.029, 24.085], [5.511, 6.531, 22.693], [0.064, 1.182, 18.069], [3.381, 1.976, 16.409], [4.431, 5.035, 13.752], [5.04, 1.347, 18.266], [6.647, 3.236, 18.385], [3.822, 9.716, 18.426], [8.916, 9.652, 15.399], [2.677, 8.037, 17.111], [1.509, 5.8, 17.569], [6.271, 8.263, 17.788], [3.526, 9.482, 15.249], [4.494, 7.514, 13.84], [1.155, 10.296, 19.657], [9.213, 1.252, 20.861], [8.09, 9.844, 12.98], [2.898, 4.192, 15.686], [6.046, 0.583, 13.132], [7.204, 4.6, 15.805], [7.568, 6.226, 13.77], [8.715, 1.609, 16.399]]}, "structure_after_r2SCAN": {"cell_angstrom": [10.5, 10.5, 30.0], "elements": "Si O Si O Si O Si Si O O O Si O Si O O O Si O O O O Si O Si O O O O Si O O O O O O Si Si Si Si Si O O O O O Si O O O O O O O O O Si O O O Si Si O O O Si O Si O O Si Si O O Hf Hf O O Hf O Hf O O O O Hf Hf O Hf O Hf O O Hf O O O O O Hf O Hf O O O O Hf O O O O Hf O O Hf O O Hf Hf O O Hf O Hf Hf O Hf O O O Hf O O O Hf O O O O O O Hf Hf O Nd O O Nd O O Nd Nd O Nd O Nd O O O Nd Nd O O O", "tags": "01010000111111011111110110011001001011101000011110000010000101001101001012122112212112211222111221112121111122121111221112221212122122122212122211111111111111111111", "positions_angstrom": [[3.743, 9.258, 7.587], [7.325, 5.686, 11.174], [0.996, 9.025, 6.746], [9.243, 4.462, 12.444], [5.669, 6.847, 7.753], [3.729, 0.395, 7.8], [1.188, 6.043, 6.426], [9.689, 3.949, 6.195], [10.209, 8.416, 12.12], [4.942, 2.368, 13.754], [0.541, 2.55, 11.935], [8.728, 1.234, 9.645], [1.282, 7.37, 10.35], [4.547, 2.362, 10.5], [6.398, 7.084, 9.178], [2.339, 2.504, 13.844], [0.076, 6.986, 14.803], [1.217, 5.96, 14.299], [0.165, 4.488, 10.218], [9.048, -0.031, 10.609], [1.057, 4.522, 14.952], [4.247, 9.75, 12.378], [3.985, 4.706, 6.548], [2.997, 2.004, 11.093], [2.694, 9.766, 12.03], [5.349, 4.508, 5.622], [6.988, 3.467, 7.455], [8.841, 2.58, 10.559], [1.879, 0.398, 12.887], [10.188, 5.199, 8.86], [9.614, 4.097, 7.822], [1.138, 6.039, 12.651], [8.946, 6.193, 9.145], [3.477, 3.138, 6.786], [4.79, 3.752, 11.315], [4.702, 2.614, 8.868], [6.794, 6.088, 15.348], [8.872, 9.25, 11.679], [7.726, 5.033, 12.59], [4.295, 1.884, 7.483], [9.936, 3.525, 11.303], [2.595, 9.152, 6.438], [4.532, 5.652, 7.798], [8.241, 4.316, 5.489], [0.747, 9.041, 8.356], [5.549, 1.235, 10.976], [5.207, 3.728, 12.902], [7.996, 8.156, 10.858], [6.852, 3.717, 12.864], [8.18, 1.117, 6.451], [0.695, 7.567, 6.079], [9.844, 1.242, 8.46], [0.072, 10.287, 6.257], [0.232, 5.026, 5.608], [1.919, 9.91, 10.62], [2.716, 5.594, 6.022], [6.854, 4.629, 6.304], [5.634, 1.477, 6.671], [7.288, 1.22, 8.862], [2.634, 6.52, 14.947], [9.772, 1.103, 6.809], [1.986, 2.015, 12.358], [5.046, 8.304, 7.25], [3.22, 8.6, 8.98], [5.388, 6.792, 15.729], [7.716, 6.778, 10.057], [6.85, 6.189, 6.814], [1.74, 8.704, 9.557], [0.929, 5.877, 8.037], [10.278, 2.436, 6.011], [0.999, 7.47, 11.943], [7.044, 1.832, 7.366], [0.645, 0.406, 15.98], [2.459, 2.814, 22.248], [7.688, 3.12, 16.786], [1.21, 6.306, 23.834], [5.313, 4.56, 24.258], [6.497, 5.931, 18.395], [7.3, 9.97, 20.004], [0.064, 4.557, 24.261], [1.211, 2.808, 23.834], [0.833, 2.699, 18.864], [7.708, 2.808, 22.248], [3.187, 1.072, 20.246], [8.659, 9.752, 18.489], [9.122, 8.056, 22.73], [6.46, 2.809, 23.835], [8.971, 4.551, 20.547], [2.378, 3.027, 20.051], [0.066, 8.057, 24.255], [3.873, 8.06, 22.73], [4.987, 9.81, 22.445], [3.758, 4.6, 20.618], [9.781, 6.26, 16.492], [8.699, 2.846, 18.582], [0.065, 1.059, 24.257], [7.707, 6.311, 22.248], [6.147, 1.166, 20.182], [6.106, 9.462, 14.701], [-0.492, 8.373, 19.056], [2.506, 4.562, 24.206], [2.592, 6.328, 20.117], [-0.264, 6.305, 22.445], [1.232, 4.807, 20.176], [-0.207, 8.256, 17.046], [8.93, 8.027, 20.675], [2.467, 9.631, 20.043], [6.516, 8.04, 19.993], [-0.262, 2.809, 22.444], [2.457, 9.808, 22.247], [9.157, 6.406, 18.682], [9.123, 4.556, 22.731], [7.888, 7.09, 16.081], [3.761, 6.25, 18.447], [7.456, 2.681, 20.199], [1.427, 7.772, 19.405], [7.757, 1.062, 24.206], [1.209, 9.807, 23.832], [7.616, 6.284, 20.097], [2.261, 8.293, 12.606], [3.559, 3.297, 18.474], [9.123, 1.059, 22.73], [5.315, 1.058, 24.26], [6.459, 6.309, 23.833], [5.088, 4.613, 18.961], [2.507, 8.059, 24.205], [-0.293, 4.451, 18.858], [2.507, 1.06, 24.2], [3.633, 8.037, 20.667], [7.754, 4.56, 24.203], [3.873, 4.56, 22.731], [6.397, 4.492, 20.467], [7.758, 8.059, 24.206], [7.707, 9.81, 22.249], [2.298, 0.641, 15.072], [4.986, 2.809, 22.446], [2.458, 6.309, 22.248], [5.316, 8.061, 24.257], [9.279, 4.346, 16.792], [-0.266, 9.808, 22.444], [6.201, 10.0, 18.174], [3.875, 1.059, 22.729], [6.461, 9.809, 23.835], [4.986, 6.311, 22.443], [-0.413, 1.019, 17.92], [3.402, 1.71, 16.251], [4.506, 4.957, 13.657], [4.602, 1.096, 18.164], [6.172, 3.017, 18.15], [3.388, 9.44, 18.254], [8.185, 9.53, 15.48], [2.053, 7.892, 16.866], [0.892, 5.75, 17.594], [5.408, 7.93, 17.943], [3.074, 9.314, 15.259], [4.381, 7.865, 13.97], [0.661, 10.112, 19.403], [8.719, 1.052, 20.594], [8.255, 9.861, 13.037], [3.284, 3.963, 15.361], [6.105, 0.565, 13.0], [6.719, 4.526, 15.737], [7.346, 6.125, 13.764], [8.137, 1.318, 16.142]]}, "notes_on_the_results": {"known_limit": "Where our DFT code holds a lanthanide's 4f shell in the core, it uses pslibrary's PAW files with an added f projector. That projector was set by agreement with VASP, so a repeat in VASP isn't wholly independent. "}, "run_times": ["melt and quench of 2 cells with the learned potential PET-MAD, 64 runs (164 atoms): 2,869 to 5,592 s each on 4 vCPUs (AMD EPYC, Intel Xeon).", "r²SCAN relaxation in our DFT code, 127 runs (164 atoms): 146 to 1,504 s each on 16 vCPUs (AMD EPYC, Intel Xeon).", "HSE06 single point in our DFT code, 4 runs (164 atoms): 504 to 680 s each on 16 vCPUs (AMD EPYC, Intel Xeon)."]}